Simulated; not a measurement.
{"formula": "Tl4IBr3", "space_group": "Cmmm", "property": "band gap", "method": {"name": "HSE06, without phonons or spin–orbit coupling, but for the values that name the coupling", "program": "dft", "known_error": "In our tests on ten halides of Tl or Pb, HSE06 without spin–orbit coupling missed the measured gap by 0.3 eV on average, either way."}, "notes": ["The change that spin–orbit coupling makes to the gap is from HSE06 made self-consistent with it.", "In our tests on five halides of Tl or Pb, HSE06's gap with the coupling was 0.4 to 1.0 eV narrower than the measured one."], "structure": {"cell": {"a": 9.435, "b": 13.388, "c": 4.746}, "sites": [["Tl", "4g", 0.2377, 0, 0], ["Tl", "4j", 0, 0.2441, 0.5], ["I", "2c", 0.5, 0, 0.5], ["Br", "2d", 0, 0, 0.5], ["Br", "4e", 0.25, 0.25, 0]], "relaxed_in": "r²SCAN+rVV10", "starting_structure": "a calculated one from the Alexandria database"}, "values": {"band_gap_eV": 2.49, "gap_type": "direct", "valence_top_at": "Γ", "conduction_bottom_at": "Γ", "least_direct_gap_eV": 2.49, "band_gap_with_spin_orbit_eV": 2.2, "least_direct_gap_with_spin_orbit_eV": 2.2}, "ground_state": {"method": "r²SCAN+rVV10", "program": "dft", "energy_above_hull_meV_per_atom": 36, "band_gap_eV": 2.1, "band_gap_with_spin_orbit_eV": 1.81, "magnetic_order": "none"}, "run_times": {"this_property": ["HSE06 single point with band energies (8 atoms, 45 k-points, bands at 3 k-points): 15 s on 16 vCPUs (Intel Xeon).", "HSE06 single point (8 atoms, 12 k-points): 5 s on 16 vCPUs (AMD EPYC).", "HSE06+SOC single point (8 atoms, 12 k-points): 36 s on 16 vCPUs (Intel Xeon).", "Together these used 15 vCPU-minutes."]}}